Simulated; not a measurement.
{"material": "amorphous Si₄₇Y₂₁Al₂₀Ge₁₂ oxide", "family": "silicate glasses and oxynitrides", "design": {"base": "Si", "second": "Al", "second_percent": 20, "third": "Ge", "third_percent": 12, "fourth": "Y", "fourth_percent": 21, "nitrogen": 0}, "nominal_atomic_percent": {"Al": 7.16, "Ge": 4.29, "O": 64.22, "Si": 16.82, "Y": 7.51}, "method": "One cell of this glass, which learned potentials quenched from the melt and DFT then relaxed. One cell's values scatter about the glass's. Springs kept the hot anions from pairing. So fast a quench leaves more disorder than a real glass has, and the composition may really crystallise or unmix. VASP then calculated the cells in r²SCAN+rVV10 at one k-point, without spin. A cell counts as relaxed if no force is over 0.15 eV/Å. A learned potential proposes how the ions follow a strain or a field, and directions in which it slides are pinned. That can leave one cell's modulus a fifth too high. The moduli are Voigt's averages, an upper bound. Neighbours are counted within 1.32 times the cation's usual distance to its three nearest anions, and their means are over the cations. The mean bond length averages each kind of bond's median. The formation energy is from the elements' crystals and molecules, whose runs had their own cutoff and k-meshes, with no correction. The electrons' responses are plain r²SCAN's. The spectrum is of independent electrons on a finer mesh, with the empty bands raised by HSE06's shift. Tauc's line is fitted where α is 30,000 to 200,000 per cm, and no gap is given where it ends well below the cells' lowest transitions. The index is at 633 nm, from ε∞ in a finite field, with that spectrum's dispersion.", "check_against_measurements": {"summary": "Against measurements on dense films and bulk glasses of oxides and oxynitrides, this method's mean error, and its root-mean-square error in a change, were: density 1% low and 5% (45 cases); Young's modulus 18% low and 21% (29 cases); index 1% high and 3% (34 cases); dielectric constant κ 3% low and 37% (76 cases); Tauc gap 13% low and 23% (31 cases, and 1 with no value). Over amorphous materials of all sorts, they were 1% high and 2% for 50 bond lengths, and 1% high and 13% for 53 coordination numbers. No formation energy or thermal conductivity was compared.", "properties": {"density": {"bar": "met", "least_change_taken_as_resolved": "12%"}, "Young's modulus": {"bar": "missed, with an error in a change of 21% (23% among films), against a bar of 11% and 64% for predicting no change", "least_change_taken_as_resolved": "26%"}, "refractive index": {"bar": "missed, with an error in a change of 4.1% among films, against a bar of 3.5% and 19% for predicting no change", "least_change_taken_as_resolved": "7%"}, "dielectric constant κ": {"bar": "missed, with an error in a change of 37% (45% among films), against a bar of 15% and 90% for predicting no change", "least_change_taken_as_resolved": "45%"}, "Tauc gap": {"bar": "missed, with an error in a change of 23%, against a bar of 9% and 39% for predicting no change", "least_change_taken_as_resolved": "26%"}, "mean bond length": {"bar": "missed, with an error in a change of 2.7% among films, against a bar of 2% and 22% for predicting no change", "least_change_taken_as_resolved": "4%"}, "mean coordination number": {"bar": "missed, with an error in a change of 13% (15% among films), against a bar of 10% and 69% for predicting no change", "least_change_taken_as_resolved": "17%"}}}, "atoms_in_the_cell": {"Al": 7, "Ge": 5, "O": 65, "Si": 17, "Y": 7}, "density_g_per_cm3": 3.263, "youngs_modulus_gpa": 79.344, "mean_coordination": 4.75, "mean_bond_length_angstrom": 1.889, "formation_energy_ev_per_atom": -2.979, "bulk_modulus_gpa": 56.427, "shear_modulus_gpa": 31.345, "failures": [], "structure_from_the_learned_potential": {"cubic_cell_side_angstrom": 11.134, "positions_angstrom": {"Al": [[0.362, 2.006, 3.999], [5.126, 9.094, 2.634], [10.967, 10.04, 10.863], [8.143, 0.032, 10.267], [10.264, 0.618, 7.035], [5.669, 2.977, 1.001], [1.61, 1.156, 6.128]], "Ge": [[9.275, 7.04, 4.451], [4.005, 1.453, 9.525], [6.539, 6.505, 3.104], [10.091, 4.244, 3.33], [0.6, 10.332, 2.698]], "O": [[9.452, 8.545, 3.697], [10.974, 2.924, 2.506], [8.995, 4.152, 1.628], [0.726, 5.551, 6.552], [5.579, 4.705, 7.112], [2.143, 2.397, 0.76], [4.204, 8.487, 1.135], [7.333, 0.748, 8.914], [6.74, 8.429, 2.812], [7.599, 6.378, 4.537], [10.245, 5.978, 3.413], [3.367, 0.737, 6.309], [2.37, 2.129, 9.35], [9.271, 9.844, 10.572], [3.797, 9.53, 3.747], [8.658, 0.135, 6.704], [10.297, 6.012, 8.643], [8.716, 5.832, 10.657], [3.809, 5.793, 0.943], [2.016, 1.513, 4.371], [6.049, 0.38, 6.596], [4.287, 10.928, 8.698], [1.185, 9.408, 4.063], [6.838, 1.795, 1.598], [2.381, 7.46, 2.761], [0.718, 10.727, 7.243], [10.739, 0.541, 3.097], [2.597, 8.883, 7.873], [8.163, 10.899, 2.235], [7.405, 2.553, 7.113], [4.634, 7.263, 7.502], [11.019, 1.263, 5.617], [3.68, 4.563, 4.43], [4.56, 9.572, 6.44], [3.087, 5.113, 7.525], [4.746, 5.424, 9.525], [9.518, 6.662, 6.155], [0.967, 9.429, 9.634], [3.295, 0.22, 10.93], [5.134, 2.501, 4.649], [11.017, 9.358, 1.41], [8.937, 3.565, 9.493], [9.108, 1.453, 10.948], [0.318, 3.773, 4.648], [1.514, 2.893, 6.745], [0.589, 0.425, 0.063], [5.091, 2.332, 10.617], [2.888, 7.203, 10.116], [6.098, 4.722, 3.169], [6.758, 10.627, 0.115], [8.788, 3.365, 4.126], [4.728, 2.279, 8.118], [0.117, 3.131, 10.35], [9.975, 3.802, 6.838], [10.262, 1.326, 8.621], [4.811, 7.039, 3.094], [7.604, 6.442, 1.653], [2.294, 4.594, 10.392], [0.151, 8.098, 7.397], [4.457, 2.922, 2.271], [2.801, 7.82, 5.463], [5.421, 10.845, 2.381], [2.149, 11.124, 2.095], [6.703, 4.237, 0.279], [7.76, 5.28, 8.184]], "Si": [[1.013, 9.303, 7.999], [2.023, 0.789, 0.663], [0.33, 3.971, 6.283], [3.705, 7.083, 1.886], [4.51, 5.673, 7.864], [2.545, 8.513, 4.017], [9.002, 5.204, 9.176], [8.001, 5.094, 0.787], [6.736, 0.174, 1.572], [9.957, 2.327, 9.815], [7.406, 0.942, 7.296], [3.653, 8.292, 6.749], [1.717, 3.109, 10.474], [4.817, 3.794, 3.646], [3.405, 5.747, 10.469], [10.79, 6.559, 7.198], [4.589, 11.074, 7.065]], "Y": [[6.424, 3.494, 8.949], [3.723, 3.419, 6.35], [7.997, 4.342, 6.068], [8.665, 8.818, 1.731], [3.948, 0.879, 3.714], [9.088, 1.851, 2.075], [3.373, 9.234, 10.125]]}}, "structure_relaxed_by_dft": {"cubic_cell_side_angstrom": 11.106, "positions_angstrom": {"Al": [[0.362, 2.007, 3.995], [5.099, 9.065, 2.637], [10.928, 10.013, 10.834], [8.106, 0.041, 10.234], [10.242, 0.61, 7.017], [5.651, 2.982, 1.001], [1.606, 1.154, 6.13]], "Ge": [[9.252, 7.057, 4.443], [3.999, 1.439, 9.505], [6.519, 6.5, 3.099], [10.07, 4.241, 3.302], [0.573, 10.285, 2.712]], "O": [[9.438, 8.56, 3.681], [10.953, 2.906, 2.494], [8.983, 4.142, 1.626], [0.748, 5.561, 6.533], [5.589, 4.685, 7.065], [2.135, 2.386, 0.764], [4.183, 8.457, 1.136], [7.308, 0.775, 8.881], [6.717, 8.406, 2.802], [7.578, 6.378, 4.535], [10.204, 5.983, 3.398], [3.356, 0.735, 6.304], [2.353, 2.098, 9.321], [9.229, 9.818, 10.542], [3.768, 9.495, 3.744], [8.639, 0.117, 6.678], [10.287, 6.015, 8.628], [8.72, 5.823, 10.635], [3.817, 5.766, 0.935], [2.014, 1.515, 4.371], [6.036, 0.373, 6.564], [4.29, 10.887, 8.676], [1.16, 9.363, 4.083], [6.807, 1.796, 1.611], [2.352, 7.424, 2.75], [0.739, 10.716, 7.222], [10.695, 0.533, 3.118], [2.604, 8.857, 7.855], [8.133, 10.854, 2.192], [7.394, 2.55, 7.064], [4.649, 7.245, 7.483], [10.986, 1.287, 5.615], [3.672, 4.56, 4.428], [4.55, 9.541, 6.402], [3.096, 5.095, 7.516], [4.76, 5.401, 9.497], [9.498, 6.654, 6.14], [0.965, 9.409, 9.616], [3.29, 0.213, 10.915], [5.124, 2.489, 4.627], [10.984, 9.316, 1.402], [8.913, 3.558, 9.463], [9.07, 1.451, 10.93], [0.308, 3.78, 4.634], [1.516, 2.9, 6.733], [0.569, 0.426, 0.077], [5.08, 2.331, 10.592], [2.892, 7.182, 10.079], [6.089, 4.714, 3.158], [6.694, 10.627, 0.082], [8.766, 3.361, 4.117], [4.721, 2.269, 8.094], [0.114, 3.13, 10.319], [9.954, 3.836, 6.836], [10.229, 1.306, 8.607], [4.783, 7.019, 3.103], [7.589, 6.429, 1.647], [2.302, 4.57, 10.354], [0.152, 8.101, 7.367], [4.43, 2.927, 2.258], [2.794, 7.766, 5.454], [5.396, 10.81, 2.381], [2.126, 11.078, 2.106], [6.693, 4.229, 0.269], [7.739, 5.279, 8.169]], "Si": [[1.027, 9.289, 7.987], [2.009, 0.777, 0.674], [0.338, 3.98, 6.269], [3.684, 7.048, 1.886], [4.528, 5.653, 7.837], [2.521, 8.47, 4.015], [8.993, 5.199, 9.15], [7.99, 5.083, 0.782], [6.697, 0.174, 1.554], [9.924, 2.316, 9.799], [7.392, 0.943, 7.258], [3.652, 8.26, 6.729], [1.714, 3.091, 10.445], [4.802, 3.788, 3.632], [3.411, 5.724, 10.43], [10.773, 6.558, 7.179], [4.58, 11.037, 7.042]], "Y": [[6.427, 3.466, 8.926], [3.723, 3.399, 6.332], [7.967, 4.357, 6.042], [8.641, 8.771, 1.699], [3.932, 0.865, 3.71], [9.047, 1.838, 2.108], [3.41, 9.204, 10.12]]}}, "run_times": ["melt and quench on the learned potential PET-MAD-S 1.6 (with VASP's single points, to correct its pressure), 6 runs (98 to 103 atoms): 3,943 to 10,395 s each on 4 vCPUs (AMD EPYC, Intel Xeon).", "r²SCAN+rVV10 relaxation in VASP, 6 runs (98 to 103 atoms): 509 to 1,114 s each on 16 vCPUs (AMD EPYC, Intel Xeon).", "r²SCAN response to a field in VASP, 4 runs (98 to 103 atoms): 2,013 to 3,446 s each on 16 vCPUs (AMD EPYC).", "r²SCAN+rVV10 force constants in VASP, 4 runs (98 to 103 atoms): 958 to 1,569 s each on 16 vCPUs (AMD EPYC, Intel Xeon).", "r²SCAN+rVV10 elastic constants in VASP, 6 runs (98 to 103 atoms): 1,309 to 3,438 s each on 16 vCPUs (AMD EPYC, Intel Xeon).", "HSE06 levels in VASP, 4 runs (98 to 103 atoms): 215 to 365 s each on 16 vCPUs (AMD EPYC).", "r²SCAN optical spectrum in VASP, 4 runs (98 to 103 atoms): 585 to 1,082 s each on 16 vCPUs (AMD EPYC, Intel Xeon)."]}